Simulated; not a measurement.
{"formula": "Y2RuAu", "space_group": "P4/mmm", "property": "Bader charges", "method": {"name": "r²SCAN, with Bader's analysis of the density", "program": "our DFT code", "known_error": "In our tests on over 100 crystals, our DFT code's and VASP's mean charges of an element differed by 0.01 e in the median, and by about 0.3 e at most, in perchlorates, where our DFT code's match a calculation with all the electrons."}, "notes": ["A Bader charge is not an oxidation state: in a salt it's usually smaller, and in an alloy it also counts how the atoms share the space.", "Our own script averages the atoms' charges, and gives any maximum of the density on a bond between two like atoms of a non-metal or metalloid to those atoms.", "Electrons between the atoms, as in an electride, count as an atom's unless the density has a maximum there.", "The values leave out spin–orbit coupling."], "values": {"mean_charges_e": {"Y": 1.6, "Ru": -1.76, "Au": -1.45}, "mean_basin_volumes_Å3": {"Y": 15.0, "Ru": 26.5, "Au": 28.6}}, "structure": {"cell": {"a": 3.452, "c": 7.148}, "sites": [["Y", "2g", 0, 0, 0.2324], ["Ru", "1c", 0.5, 0.5, 0], ["Au", "1d", 0.5, 0.5, 0.5]], "relaxed_in": "r²SCAN", "starting_structure": "a calculated one from the Alexandria database"}, "ground_state": {"method": "r²SCAN", "program": "our DFT code", "energy_above_hull_meV_per_atom": 0, "magnetic_order": "none"}, "run_times": {"this_property": ["Our DFT code, r²SCAN single point with Bader charges (4 atoms, 2,400 k-points): 16 s on 4 vCPUs (AMD EPYC)."]}}